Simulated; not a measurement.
{"formula": "Cs3Ca(AsO4)2", "space_group": "C2/m", "property": "relaxed structure and formation energy", "method": {"name": "r²SCAN", "program": "dft", "known_error": "On oxides and halides in our tests, it missed measured formation enthalpies by 0.07 eV per atom and volumes by 1% on average. Its competing phases and elements may have used any of our builds. Put on one zero, their energies agreed within 0.13 meV per atom in nine of ten, but about one magnetic run in fifty ended in another state."}, "notes": ["A learned potential took the relaxation's first steps, and DFT finished it. No distortion of lower symmetry was looked for, except any that an order of spins or orbitals brings, so the crystal may be unstable against one.", "The hull is built from a list of measured and predicted phases of these elements, in the same method. Most of those were relaxed by a learned potential and then loosely by DFT, which in a few left the potential's cell as it was.", "A label such as Cs1 counts that element's sites, in the structure's order.", "The formation energy is relative to bcc Cs, fcc Ca, black As (not its usual form) and O₂ molecules.", "Our list of phases has no other structure of this formula, so none was compared.", "Where the moments lie on non-metals, the gap in r²SCAN can be far narrower than a hybrid functional's.", "r²SCAN can choose the wrong magnetic order, or give one to a crystal that really has none."], "caution": "Some of these results are doubtful; see the notes after them.", "structure": {"cell": {"a": 10.714, "b": 6.125, "c": 8.135, "beta": 97.75}, "sites": [["Cs", "2a", 0, 0, 0], ["Cs", "4i", 0.3201, 0, 0.288], ["Ca", "2c", 0, 0, 0.5], ["As", "4i", 0.3545, 0, 0.7308], ["O", "4i", 0.1958, 0, 0.6837], ["O", "4i", 0.3805, 0, 0.9444], ["O", "8j", 0.0818, 0.2727, 0.3404]], "relaxed_in": "r²SCAN", "before_relaxation": {"source": "a calculated one from the Alexandria database", "space_group": "P-3m1", "cell": {"a": 6.226, "c": 8.455}, "sites": [["Cs", "1a", 0, 0, 0], ["Cs", "2d", "1/3", "2/3", 0.2787], ["Ca", "1b", 0, 0, 0.5], ["As", "2d", "1/3", "2/3", 0.7246], ["O", "2d", "1/3", "2/3", 0.928], ["O", "6i", 0.1813, 0.8187, 0.6602]]}}, "values": {"formation_energy_eV_per_atom": -1.92, "energy_above_hull_meV_per_atom": 56, "cohesive_energy_eV_per_atom": 4.25, "band_gap_eV": 0.69, "gap_is_direct": false, "least_direct_gap_eV": 0.77, "density_g_per_cm3": 4.5, "volume_Å3_per_atom": 18.89, "magnetic_order": "ferromagnetic", "kind_of_order_is_decided_in_this_method": false, "net_moment_μB_per_formula_unit": 1.0, "dimensions_of_bonding": 3, "is_polar": false, "nearest_neighbours_Å": {"As–O": 1.69, "Ca–O": 2.36, "Cs–O": 2.95}, "neighbours": {"Cs1": "10 O (4 at 3.25, 4 at 3.33 and 2 at 3.53 Å) [2 more O at 4.16 Å]", "Cs2": "9 O at 2.95 to 3.36 Å [1 more O at 3.65 Å]", "Ca": "6 O (4 at 2.36 and 2 at 2.41 Å) [CaO₆ octahedron]", "As": "4 O (3 at 1.69 and 1 at 1.72 Å) [AsO₄ tetrahedron, angles 104 to 111°]", "O1": "1 As at 1.69 Å, 1 Ca at 2.41 Å and 3 Cs (2 at 3.08 and 1 at 3.53 Å)", "O2": "1 As at 1.72 Å and 3 Cs (1 at 2.95 and 2 at 3.33 Å)", "O3": "1 As at 1.69 Å, 1 Ca at 2.36 Å and 4 Cs at 3.11 to 3.36 Å"}, "shortest_distances_of_other_pairs_Å": {"Cs–As": 3.51, "Cs–Cs": 3.88, "Cs–Ca": 3.9}, "lowest_mixture_of_other_formulas": [{"formula": "Cs2CaAs2O7", "space_group": "P2_1/c", "share_of_atoms": 0.468, "formation_energy_eV_per_atom": -2.057, "structure_is_by_analogy": true}, {"formula": "Cs3AsO4", "space_group": "Pnma", "share_of_atoms": 0.364, "formation_energy_eV_per_atom": -1.858, "structure_is_from": "the Materials Project"}, {"formula": "Ca5(AsO4)3(O2)", "space_group": "P6_3/m", "share_of_atoms": 0.143, "formation_energy_eV_per_atom": -2.371, "structure_is_from": "the Materials Project"}, {"formula": "O2", "space_group": "C2/m", "share_of_atoms": 0.026, "formation_energy_eV_per_atom": -0.028, "structure_is_from": "the Materials Project"}], "energy_above_that_mixture_meV_per_atom": 56}, "notes_on_the_results": {"notes": ["The crystal's relaxation began in space group P-3m1 with 14 atoms in the primitive cell, and didn't keep that symmetry.", "Through its 6 O, Ca shares corners with 6 As. Through its 4 O, As shares corners with 3 Ca. That count leaves out Cs.", "The magnetic order is undecided, since the lowest states are too close to rank with confidence.", "The gap depends on the order: in r²SCAN and on the same k-points, another state, with opposed spins and no net moment, has a gap that is 0.10 eV wider.", "The band gap is indirect, from a point near k = (0, 0.15, 0) to the zone-boundary point k = (1, 0, −0.5). Both edges of the gap belong to the minority spin. The least direct gap within one spin lies at the zone-boundary point k = (1, 0, −0.5). Here k is in the reciprocal axes of the conventional cell."]}, "run_times": {"relaxation_and_ground_state": ["The learned potential PET-MAD, first guess at the structure, which DFT may not use (14 atoms): 11 s on 4 vCPUs (Intel Xeon).", "r²SCAN single point, 4 runs (14 atoms): from 14 s (36 k-points, spin-polarised) to 53 s (144 k-points, spin-polarised, light settings) on 4 vCPUs (Intel Xeon), summing to 1.7 min.", "r²SCAN single point, 12 runs (spin-polarised): from 8 s (28 atoms, 72 k-points, light settings) to 2.5 min (28 atoms, 192 k-points) on 16 vCPUs, summing to 8.0 min.", "r²SCAN relaxation, 6 runs (spin-polarised): from 15 s (14 atoms, 144 k-points, 5 steps) to 77 s (28 atoms, 72 k-points, 12 steps) on 16 vCPUs (Intel Xeon), summing to 4.0 min.", "r²SCAN single point with band energies, 3 runs (14 atoms, 144 k-points, spin-polarised): from 15 s (bands at 25 k-points) to 38 s (bands at 154 k-points) on 16 vCPUs (Intel Xeon), summing to 89 s.", "Together these used 3.7 vCPU-hours."]}}